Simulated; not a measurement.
{"formula": "HfMo2", "space_group": "Fd-3m", "property": "relaxed structure and ground state", "method": {"name": "LDA", "program": "dft", "in_general": "The crystal is relaxed with density functional theory in a plane-wave PAW code, using LDA, the local density approximation, with spin. DFT starts from a learned potential's guess (PET-MAD or PET-OMat) where that lies near the starting structure, and from the starting structure too where the guess goes far. A few collinear magnetic orders are tried wherever a moment survives, and the relaxation keeps the starting symmetry unless such an order lowers it. All this is at 0 K, for perfectly ordered crystals, without zero-point energy, spin–orbit coupling, a Hubbard U or long-range dispersion forces.", "caveats": ["Its PAW files were made for PBE, and in tests two programs' LDA formation energies typically differed by 0.01 eV per atom, and by 0.02 in oxides."]}, "structure": {"origin_choice": 2, "cell": {"a": 7.442}, "sites": [["Hf", "8a", 0.125, 0.125, 0.125], ["Mo", "16d", 0.5, 0.5, 0.5]], "relaxed_in": "LDA", "starting_structure": "a measured one from the Crystallography Open Database", "before_relaxation": {"space_group": "Fd-3m", "origin_choice": 2, "cell": {"a": 7.545}, "sites": [["Hf", "8a", 0.125, 0.125, 0.125], ["Mo", "16d", 0.5, 0.5, 0.5]]}}, "values": {"volume_Å3_per_atom": 17.17, "density_g_per_cm3": 11.94, "formation_energy_eV_per_atom": -0.153, "band_gap_eV": 0.0, "magnetic_order": "none"}, "measured": ["Measured at an unlisted temperature: a = 7.545 Å (Rapp, Journal of the Less-Common Metals 21, 27, 1970; COD 1522747). The relaxed volume is 4.0% smaller."], "notes_on_the_results": {"notes": ["Relaxed HfMo₂: space group Fd-3m, 6 atoms in the primitive cell, 17.17 Å³ per atom, 11.94 g/cm³", "Neighbours: Hf has 12 Mo at 3.09 Å and 4 Hf at 3.22 Å. Mo has 6 Mo at 2.63 Å and 6 Hf at 3.09 Å [icosahedron].", "Formation energy: −0.153 eV per atom, from hcp Hf (space group P6_3/mmc) and bcc Mo (space group Im-3m).", "Magnetism: no moments. No lower state came from starting with parallel spins.", "Band gap (LDA): none, so it is a metal. The density of states at the Fermi level, averaged over about 0.1 eV, is 0.50 per eV per atom."]}, "run_times": {"this_calculation": ["LDA single point, 5 runs (6 atoms): from 5 s (7×7×7 k-mesh, light settings) to 8 s (5×5×5 k-mesh, spin-polarised) on 4 vCPUs, summing to 32 s.", "LDA relaxation (6 atoms, 7×7×7 k-mesh, 5 steps): 11 s on 4 vCPUs (AMD EPYC).", "LDA single point with band energies (6 atoms, 432 k-points, bands at 83 k-points): 7 s on 4 vCPUs (AMD EPYC).", "Together these used 3.3 vCPU-minutes."]}}